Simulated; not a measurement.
{"formula": "SrV0.5Ru0.5O3", "space_group": "Pm-3m", "property": "random alloy", "of": {"alloy": "SrV1-xRuxO3", "x": 0.5}, "method": {"name": "r²SCAN+U (U = 1 eV on V) on a special quasirandom cell of 80 atoms, at 0 K and without the entropy of mixing", "program": "The DFT code, and icet 4.0 for the arrangement", "known_error": "We have no test on such alloys, and in our tests on eight alloys of two metals, the mixing energy missed the measured or fitted one by 17 meV per atom on average, and by 48 in Cu–Au."}, "notes": ["r²SCAN+U can choose the wrong magnetic order for an end member, or give one to a crystal that really has none.", "Spin–orbit coupling is left out, though it is strong on Ru, and can change or remove the moments, and with them the order and any gap.", "The distances are means over each shared site's 6 nearest atoms.", "The formation energy is relative to fcc Sr (ferromagnetic in r²SCAN, unlike the real metal; the moments lower that metal by about 8 meV per Sr atom), hcp Ru, V's fitted energy and O₂'s fitted energy."], "caution": "Some of these results are doubtful; see the notes after them.", "values": {"mixing_energy_meV_per_atom": -17.4, "interaction_parameter_eV_per_shared_site": -0.348, "formation_energy_eV_per_atom": -2.544, "net_spin_moment_μB_per_atom": 0.25, "mean_sizes_of_spin_moments_in_atomic_spheres_μB": {"Ru": 1.06, "V": 0.73, "O": 0.09}, "density_g_per_cm3": 5.96, "volume_Å3_per_atom": 11.79, "volume_above_vegards_law_percent": 0.1, "mean_nearest_neighbour_distances_Å": {"V–O": 1.93, "Ru–O": 1.98}}, "structure": {"cell": {"a": 3.892}, "sites": [["Sr", "1a", 0, 0, 0], [{"V": 0.5, "Ru": 0.5}, "1b", 0.5, 0.5, 0.5], ["O", "3c", 0, 0.5, 0.5]], "relaxed_in": "r²SCAN+U", "starting_structure": "one between the relaxed SrVO3 and SrRuO3, both begun in the structure of SrVO3, which is a measured one from the Crystallography Open Database"}, "ground_state": {"method": "r²SCAN+U", "program": "dft", "energy_above_hull_meV_per_atom": 75}, "notes_on_the_results": {"notes": ["By a learned potential, SrVO3 would distort in this structure and gain 10 meV per atom. Its energy and volume leave that out, while the alloy's cell was free to distort, so the mixing energy may be too low, and the departure from Vegard's law may be the distortion's.", "By a learned potential, SrRuO3 would distort in this structure and gain 40 meV per atom. Its energy and volume leave that out, while the alloy's cell was free to distort, so the mixing energy may be too low, and the departure from Vegard's law may be the distortion's.", "Among measured and predicted phases the hull is of Sr3V2O8 (R-3m), SrRuO3 (Pnma), RuO2 (P4_2/mnm) and Ru, and lies 92 meV per atom below the end members in this structure, from which the mixing energy is taken.", "The mixing energy takes the end members on the cell's own k-points, and would be −17.4 meV per atom with them on their usual meshes. In our tests on small cells of metals, the k-points left errors of up to 4 meV per atom in the mixing energy.", "The cell's spins were started in the ferromagnetic order that was found for SrRuO3, but any on V as they lie in SrVO3, with its ions' orbitals filled as in the end members. No other start was tried, so a lower state may exist, and a real alloy's spins may be disordered. The mixing energy is taken from each end member's own lowest state, which for SrVO3 is ferromagnetic.", "Of its spins, 2 of the 8 on V ended against the net moment, and 2 of the 8 on V had turned over.", "The cell comes out as a metal with its U, which suits insulators: a U favours moments, and an order of charges or orbitals that would open a gap can be missed.", "A U can give moments to a compound with one d electron that really has none, as it does the metal SrVO₃, and VO₂, whose ions really pair. An end member here has similarly small moments, so the alloy's values may share that doubt.", "The structure is the supercell's average, in SrVO3's symmetry, and the atoms lie up to 0.37 Å from its sites. A learned potential took the relaxation's first steps, and DFT finished it."]}, "run_times": {"this_property": ["r²SCAN+U single point, 17 runs: from 3 s (5 atoms, 500 k-points, light settings) to 40 s (10 atoms, 810 k-points, spin-polarised) on 4 vCPUs, summing to 2.8 min.", "r²SCAN+U single point, 2 runs (20 atoms, spin-polarised): 10 s (256 k-points, light settings) and 18 s (512 k-points) on 16 vCPUs (AMD EPYC).", "r²SCAN+U search for the lowest filling of the orbitals, 3 runs (spin-polarised, light settings): from 1 s (5 atoms, 54 k-points) to 7.2 min (10 atoms, 32 k-points) on 4 vCPUs (Intel Xeon), summing to 7.5 min.", "r²SCAN+U relaxation, 2 runs (spin-polarised, 5 steps): 9 s (5 atoms, 686 k-points) and 21 s (10 atoms, 384 k-points) on 4 vCPUs (Intel Xeon 6975P-C).", "r²SCAN+U relaxation, 2 runs (spin-polarised): 29 s (10 atoms, 384 k-points, 5 steps) and 33 s (20 atoms, 512 k-points, 6 steps) on 16 vCPUs.", "r²SCAN+U single point, 5 runs (spin-polarised): from 4 s (5 atoms, 500 k-points, light settings) to 33 s (10 atoms, 72 k-points) on 4 vCPUs (Intel Xeon), summing to 92 s.", "r²SCAN+U relaxation (20 atoms, 196 k-points, spin-polarised, 6 steps): 50 s on 16 vCPUs (AMD EPYC).", "r²SCAN+U relaxation (80 atoms, 60 k-points, spin-polarised, 3 steps): 67 min on 32 vCPUs (Intel Xeon).", "r²SCAN+U single point with band energies, 2 runs (5 atoms, 2,048 k-points, spin-polarised): 7 s (bands at 4 k-points) and 15 s (bands at 140 k-points) on 4 vCPUs (Intel Xeon).", "The learned potential PET-MAD, first guess at the structure, which DFT may not use (5 atoms): 11 s on 4 vCPUs (AMD EPYC).", "r²SCAN single point, 11 runs: from 4 s (5 atoms, 500 k-points, light settings) to 10 s (10 atoms, 250 k-points, spin-polarised, light settings) on 4 vCPUs (AMD EPYC), summing to 79 s.", "r²SCAN single point, 3 runs (spin-polarised): from 11 s (10 atoms, 810 k-points) to 20 s (20 atoms, 512 k-points) on 16 vCPUs (AMD EPYC), summing to 43 s.", "r²SCAN relaxation (5 atoms, 686 k-points, spin-polarised, 4 steps): 10 s on 4 vCPUs (AMD EPYC).", "r²SCAN relaxation, 4 runs (spin-polarised): from 9 s (10 atoms, 294 k-points, 5 steps) to 30 s (20 atoms, 512 k-points, 4 steps) on 16 vCPUs (AMD EPYC), summing to 74 s.", "r²SCAN single point with band energies (5 atoms, 2,048 k-points, bands at 140 k-points, spin-polarised): 15 s on 4 vCPUs (AMD EPYC).", "The learned potential PET-OMat, relaxations of the shaken end members, with the choice of their supercell (80 atoms): 39 s on 4 vCPUs (Intel Xeon).", "icet and the learned potential PET-OMat, search for a special quasirandom structure, and its relaxation to start DFT from (80 atoms): 42 s on 4 vCPUs (Intel Xeon).", "r²SCAN+U relaxation, with its SCF unconverged, 5 runs (80 atoms, 60 k-points, spin-polarised): from 36 min to 1.7 h (4 steps) on 32 vCPUs, summing to 5.0 h.", "r²SCAN+U relaxation, unconverged, 6 runs (80 atoms, 60 k-points, spin-polarised, 6 steps): 74 min to 7.2 h each on 32 vCPUs, summing to 25 h.", "r²SCAN+U single point (80 atoms, 5×5×5 k-mesh, spin-polarised): 23 min on 16 vCPUs (Intel Xeon).", "r²SCAN+U single point (5 atoms, 2,000 k-points, spin-polarised): 7 s on 4 vCPUs (AMD EPYC).", "Together these used 998 vCPU-hours.", "Its runs, timed or not, include those on its pure end members."]}}